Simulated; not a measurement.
{"formula": "Ge2SiO6", "space_group": "C2/c", "property": "lattice thermal conductivity", "of": {"temperature_K": 300}, "method": {"name": "the phonons' Boltzmann equation by relaxation times, with three-phonon and isotope scattering, and wave-like tunnelling between branches, on forces from r²SCAN", "program": "The DFT code and phono3py 4.13, with our own scripts for the force constants", "known_error": "In our tests near 300 K, some in PBEsol, crystals that were too anharmonic for this method or had imaginary modes came out at 0.3 to 4 times the measured value."}, "notes": ["Ge and Si are ordered here on sites with like surroundings, over which a real sample may mix them at random. The conductivity is the ordered model's. Scattering by disorder is left out, so the disordered alloy's may be several times lower, above all where it mixes unlike masses.", "An element's sites are numbered in the order in which the structure lists them.", "Wavevectors q are in the reciprocal axes of the conventional cell.", "The remaining notes are on the crystal's structure and ground state.", "The crystal's structure is within 0.1 Å of space group Ibam.", "The gap in r²SCAN is typically 20 to 30% too narrow, by our tests."], "caution": "Some of these results are doubtful; see the notes after them.", "values": {"conductivity_W_per_m_K": null}, "structure": {"cell": {"a": 10.689, "b": 11.198, "c": 5.162, "beta": 118.77}, "sites": [["Ge", "8f", 0.2495, 0.0839, 0.378], ["Si", "4e", 0, 0.2509, 0.25], ["O", "8f", 0.0983, 0.3329, 0.537], ["O", "8f", 0.0989, 0.169, 0.1604], ["O", "8f", 0.2485, 0.0496, 0.7076]], "relaxed_in": "r²SCAN", "starting_structure": "a calculated one from the Alexandria database"}, "ground_state": {"method": "r²SCAN", "program": "dft", "energy_above_hull_meV_per_atom": 76, "magnetic_order": "none"}, "notes_on_the_results": {"notes": ["The conductivity isn't settled, since the fitted force constants give imaginary phonons, among them one of 15i cm⁻¹ at q = (0, 1/5, 0) (in the Brillouin zone of C2/c), with 65% of its kinetic energy on O (27% on O2 and 26% on O1) and 30% on Ge, so the crystal may be unstable at 0 K in this method, though the error from the fit or the k-points can be as large in a soft mode.", "With the imaginary modes simply left out, phono3py gives 3.0 W/(m K) at 300 K, as a mean over directions, with principal values from 1.7 to 4.4. That is by relaxation times and tunnelling, and without four-phonon scattering. It may be far off, and counts as no value. In our test in DFT, five real crystals with modes of up to 110i cm⁻¹ came out at 0.3 to 1.9 times their measured conductivities.", "In its harmonic spectrum, by frozen waves, a mode at Γ or on the zone's boundary is too soft, beside the calculation's noise, to be sure of its frequency or that it's real."]}, "run_times": {"this_property": ["Drawing of randomly displaced supercells: 2 s on 4 vCPUs (AMD EPYC).", "r²SCAN single point, 74 runs: from 7 s (72 atoms, 4 k-points) to 22 s (90 atoms, 2×2×2 k-mesh) on 16 vCPUs (AMD EPYC), summing to 16 min.", "r²SCAN single point, 8 runs (54 atoms): from 16 s (4 k-points) to 31 s (6 k-points) on 4 vCPUs (AMD EPYC), summing to 3.1 min.", "r²SCAN DFPT permittivity and Born charges with their ground state (18 atoms, 45 k-points, further k-points of its own for the field's response): 22 s on 16 vCPUs (AMD EPYC).", "phono3py, harmonic phonons, after a fit of force constants to given forces (18 atoms, 450 q-points): 1.9 min on 16 vCPUs (AMD EPYC).", "phono3py, phonon Boltzmann transport by relaxation times with three-phonon scattering, after a fit of force constants to given forces (18 atoms, 450 q-points): 8.4 min on 16 vCPUs (Intel Xeon).", "Together these used 7.4 vCPU-hours."]}}